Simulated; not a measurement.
{"material": "amorphous Y₀.₈Zr₀.₂O₀.₉₇N₀.₄₂ on GaN", "family": "amorphous insulators on GaN and silicon carbide", "design": {"channel": "GaN", "host": "Y", "guest": "Zr", "share": 0.2, "nitrogen": 0.3}, "what": "one periodic stack of amorphous Y₀.₈Zr₀.₂O₀.₉₇N₀.₄₂ and GaN(0001), with two interfaces", "formula": "Ga120Y36Zr9H18N142O48", "method": "Quenched from the melt with the learned potential PET-MAD, and partly relaxed in r²SCAN with the channel's inner planes held. The barriers use this stack's line-up, HSE06 edges for the channel, and dielectric-dependent PBE0 edges for the vibrating glass. The channel is two mirrored halves, whose backs are capped with hydrogen and face each other across a gap.", "check_against_measurements": {"summary": "Barriers for holes were compared with 18 photoemission values from three groups, mostly of simple oxides on GaN. A change of insulator within one group's values was 0.63 eV off, against 1.03 eV for predicting no change, but among the metal oxides alone it was hardly better than predicting no change. Barriers for electrons failed the same check (1.6 eV off, no better than no change), and oxynitrides, the interface's own dipole and the other properties are unchecked.", "properties": {"barrier for holes": {"bar": "missed, with an error in a change of 0.63 eV, where 0.5 was allowed and predicting no change gives 1.03", "least_change_taken_as_resolved": "0.65 eV"}}, "failed": {"barrier for electrons": "an error in a change of 1.63 eV, against a bar of 0.50 and 1.60 for predicting no change"}}, "known_limit": "Against 12 measured cases on GaN and SiC, ten of this method's conduction edges were within about 0.8 eV, as often high as low. MgO's was about 3 eV too low, and that of an oxide of Al and Ti 1.5 eV too high. So a change in the barrier for electrons between insulators was no better than predicting none.", "caveats": ["By our own rule, a cell is partly crystallised if its cations' strongest Bragg peak is over half a perfect crystal's. Glassy ones have 0.15 to 0.4 of it, and some lie between.", "The hybrid's gaps of these glasses can miss those of real films by about 2 eV either way. Silica's is 9.9 eV against a measured 8.9 (Afanas'ev and Stesmans, 2000), and MgO's barriers on GaN are 2.3 eV for holes and 0.1 for electrons, against a measured 1.2 and 2.8 (Supardan and colleagues, 2019)."], "quench_ps": 13.8, "partly_crystallised": false, "strongest_bragg_peak_of_the_cations": 0.239, "barriers_ev": {"electrons": 0.356, "holes": 0.273}, "r2scan_gap_at_one_k_point_ev": 1.865, "largest_force_left_ev_angstrom": 0.042, "structure_from_learned_potential": {"lattice_angstrom": [[9.567, 5.524, 0.0], [-9.567, 5.524, 0.0], [0.0, 0.0, 48.151]], "sites_fractional": [["Ga", 0.0022, 0.5214, 0.5831], ["Ga", 0.1465, 0.8159, 0.582], ["Ga", 0.002, 0.003, 0.5852], ["Ga", 0.1797, 0.3395, 0.5844], ["Ga", 0.3296, 0.6678, 0.5803], ["Ga", 0.3283, 0.1601, 0.5835], ["Ga", 0.5053, 0.5074, 0.5751], ["Ga", 0.6686, 0.8446, 0.5874], ["Ga", 0.495, 1.0, 0.5799], ["Ga", 0.6665, 0.3552, 0.5842], ["Ga", 0.8539, 0.6696, 0.584], ["Ga", 0.8286, 0.1795, 0.5853], ["N", 0.1688, 0.6687, 0.5662], ["N", 0.3207, 0.9916, 0.5697], ["N", 0.1674, 0.1701, 0.5701], ["N", 0.3374, 0.5054, 0.5677], ["N", 0.5021, 0.8339, 0.5692], ["N", 0.4921, 0.3323, 0.5688], ["N", 0.678, 0.6755, 0.5727], ["N", 0.8338, 0.0111, 0.5718], ["N", 0.6623, 0.1782, 0.5705], ["N", 0.8314, 0.5005, 0.5671], ["N", 0.9973, 0.8411, 0.5676], ["N", 0.0067, 0.3455, 0.5738], ["Ga", 0.1664, 0.667, 0.5272], ["Ga", 0.3304, 0.9982, 0.5289], ["Ga", 0.1662, 0.1663, 0.5295], ["Ga", 0.3318, 0.5, 0.5274], ["Ga", 0.5011, 0.8332, 0.5288], ["Ga", 0.4992, 0.3309, 0.528], ["Ga", 0.6717, 0.6713, 0.5292], ["Ga", 0.834, 0.0018, 0.5305], ["Ga", 0.6673, 0.1691, 0.5295], ["Ga", 0.8329, 0.4998, 0.5279], ["Ga", 1.0, 0.8348, 0.5282], ["Ga", 0.0009, 0.3354, 0.5304], ["N", 0.0, 0.5, 0.5155], ["N", 0.1667, 0.8333, 0.5155], ["N", 0.0, 0.0, 0.5155], ["N", 0.1667, 0.3333, 0.5155], ["N", 0.3333, 0.6667, 0.5155], ["N", 0.3333, 0.1667, 0.5155], ["N", 0.5, 0.5, 0.5155], ["N", 0.6667, 0.8333, 0.5155], ["N", 0.5, 0.0, 0.5155], ["N", 0.6667, 0.3333, 0.5155], ["N", 0.8333, 0.6667, 0.5155], ["N", 0.8333, 0.1667, 0.5155], ["Ga", 0.0, 0.5, 0.4748], ["Ga", 0.1667, 0.8333, 0.4748], ["Ga", 0.0, 0.0, 0.4748], ["Ga", 0.1667, 0.3333, 0.4748], ["Ga", 0.3333, 0.6667, 0.4748], ["Ga", 0.3333, 0.1667, 0.4748], ["Ga", 0.5, 0.5, 0.4748], ["Ga", 0.6667, 0.8333, 0.4748], ["Ga", 0.5, 0.0, 0.4748], ["Ga", 0.6667, 0.3333, 0.4748], ["Ga", 0.8333, 0.6667, 0.4748], ["Ga", 0.8333, 0.1667, 0.4748], ["N", 0.1667, 0.6667, 0.4615], ["N", 0.3333, 1.0, 0.4615], ["N", 0.1667, 0.1667, 0.4615], ["N", 0.3333, 0.5, 0.4615], ["N", 0.5, 0.8333, 0.4615], ["N", 0.5, 0.3333, 0.4615], ["N", 0.6667, 0.6667, 0.4615], ["N", 0.8333, 1.0, 0.4615], ["N", 0.6667, 0.1667, 0.4615], ["N", 0.8333, 0.5, 0.4615], ["N", 0.0, 0.8333, 0.4615], ["N", 1.0, 0.3333, 0.4615], ["Ga", 0.1667, 0.6667, 0.4209], ["Ga", 0.3333, 1.0, 0.4209], ["Ga", 0.1667, 0.1667, 0.4209], ["Ga", 0.3333, 0.5, 0.4209], ["Ga", 0.5, 0.8333, 0.4209], ["Ga", 0.5, 0.3333, 0.4209], ["Ga", 0.6667, 0.6667, 0.4209], ["Ga", 0.8333, 1.0, 0.4209], ["Ga", 0.6667, 0.1667, 0.4209], ["Ga", 0.8333, 0.5, 0.4209], ["Ga", 0.0, 0.8333, 0.4209], ["Ga", 1.0, 0.3333, 0.4209], ["N", 0.0, 0.5, 0.4076], ["N", 0.1667, 0.8333, 0.4076], ["N", 0.0, 0.0, 0.4076], ["N", 0.1667, 0.3333, 0.4076], ["N", 0.3333, 0.6667, 0.4076], ["N", 0.3333, 0.1667, 0.4076], ["N", 0.5, 0.5, 0.4076], ["N", 0.6667, 0.8333, 0.4076], ["N", 0.5, 0.0, 0.4076], ["N", 0.6667, 0.3333, 0.4076], ["N", 0.8333, 0.6667, 0.4076], ["N", 0.8333, 0.1667, 0.4076], ["Ga", 0.0, 0.5, 0.3669], ["Ga", 0.1667, 0.8333, 0.3669], ["Ga", 0.0, 0.0, 0.3669], ["Ga", 0.1667, 0.3333, 0.3669], ["Ga", 0.3333, 0.6667, 0.3669], ["Ga", 0.3333, 0.1667, 0.3669], ["Ga", 0.5, 0.5, 0.3669], ["Ga", 0.6667, 0.8333, 0.3669], ["Ga", 0.5, 0.0, 0.3669], ["Ga", 0.6667, 0.3333, 0.3669], ["Ga", 0.8333, 0.6667, 0.3669], ["Ga", 0.8333, 0.1667, 0.3669], ["N", 0.1667, 0.6667, 0.3537], ["N", 0.3333, 1.0, 0.3537], ["N", 0.1667, 0.1667, 0.3537], ["N", 0.3333, 0.5, 0.3537], ["N", 0.5, 0.8333, 0.3537], ["N", 0.5, 0.3333, 0.3537], ["N", 0.6667, 0.6667, 0.3537], ["N", 0.8333, 1.0, 0.3537], ["N", 0.6667, 0.1667, 0.3537], ["N", 0.8333, 0.5, 0.3537], ["N", 0.0, 0.8333, 0.3537], ["N", 1.0, 0.3333, 0.3537], ["H", 0.3333, 1.0, 0.3325], ["H", 0.1667, 0.1667, 0.3325], ["H", 0.3333, 0.5, 0.3325], ["H", 0.5, 0.8333, 0.3325], ["H", 0.6667, 0.6667, 0.3325], ["H", 0.6667, 0.1667, 0.3325], ["H", 0.8333, 0.5, 0.3325], ["H", 0.0, 0.8333, 0.3325], ["H", 1.0, 0.3333, 0.3325], ["Ga", 0.0017, 0.5128, 0.0009], ["Ga", 0.1714, 0.8389, 0.9972], ["Ga", 0.9964, 0.991, 0.9988], ["Ga", 0.1682, 0.3318, 0.0072], ["Ga", 0.3385, 0.6621, 0.9999], ["Ga", 0.3395, 0.1852, 0.9952], ["Ga", 0.5226, 0.5089, 0.9997], ["Ga", 0.6737, 0.8488, 0.0022], ["Ga", 0.4972, 0.997, 0.9979], ["Ga", 0.669, 0.3236, 0.9964], ["Ga", 0.8058, 0.6527, 0.0027], ["Ga", 0.8452, 0.176, 0.9993], ["N", 0.1756, 0.6728, 0.0127], ["N", 0.3354, 0.0111, 0.0111], ["N", 0.1639, 0.1612, 0.0127], ["N", 0.3423, 0.4964, 0.0128], ["N", 0.4981, 0.8335, 0.0133], ["N", 0.5087, 0.3363, 0.0124], ["N", 0.6614, 0.6795, 0.0174], ["N", 0.8439, 0.0106, 0.014], ["N", 0.6701, 0.1605, 0.0121], ["N", 0.8261, 0.494, 0.0138], ["N", 0.9915, 0.8215, 0.012], ["N", 0.0069, 0.3457, 0.0141], ["Ga", 0.1682, 0.6683, 0.0534], ["Ga", 0.334, 0.002, 0.0523], ["Ga", 0.1669, 0.1634, 0.0541], ["Ga", 0.3368, 0.5018, 0.0544], ["Ga", 0.4999, 0.8341, 0.0538], ["Ga", 0.5012, 0.3328, 0.053], ["Ga", 0.666, 0.6681, 0.0562], ["Ga", 0.8353, 0.0017, 0.0541], ["Ga", 0.6666, 0.1657, 0.053], ["Ga", 0.8314, 0.4981, 0.054], ["Ga", 0.9992, 0.8313, 0.0531], ["Ga", 0.9989, 0.3345, 0.0549], ["N", 0.0, 0.5, 0.0672], ["N", 0.1667, 0.8333, 0.0672], ["N", 0.0, 0.0, 0.0672], ["N", 0.1667, 0.3333, 0.0672], ["N", 0.3333, 0.6667, 0.0672], ["N", 0.3333, 0.1667, 0.0672], ["N", 0.5, 0.5, 0.0672], ["N", 0.6667, 0.8333, 0.0672], ["N", 0.5, 0.0, 0.0672], ["N", 0.6667, 0.3333, 0.0672], ["N", 0.8333, 0.6667, 0.0672], ["N", 0.8333, 0.1667, 0.0672], ["Ga", 0.0, 0.5, 0.1079], ["Ga", 0.1667, 0.8333, 0.1079], ["Ga", 0.0, 0.0, 0.1079], ["Ga", 0.1667, 0.3333, 0.1079], ["Ga", 0.3333, 0.6667, 0.1079], ["Ga", 0.3333, 0.1667, 0.1079], ["Ga", 0.5, 0.5, 0.1079], ["Ga", 0.6667, 0.8333, 0.1079], ["Ga", 0.5, 0.0, 0.1079], ["Ga", 0.6667, 0.3333, 0.1079], ["Ga", 0.8333, 0.6667, 0.1079], ["Ga", 0.8333, 0.1667, 0.1079], ["N", 0.1667, 0.6667, 0.1212], ["N", 0.3333, 1.0, 0.1212], ["N", 0.1667, 0.1667, 0.1212], ["N", 0.3333, 0.5, 0.1212], ["N", 0.5, 0.8333, 0.1212], ["N", 0.5, 0.3333, 0.1212], ["N", 0.6667, 0.6667, 0.1212], ["N", 0.8333, 1.0, 0.1212], ["N", 0.6667, 0.1667, 0.1212], ["N", 0.8333, 0.5, 0.1212], ["N", 0.0, 0.8333, 0.1212], ["N", 1.0, 0.3333, 0.1212], ["Ga", 0.1667, 0.6667, 0.1618], ["Ga", 0.3333, 1.0, 0.1618], ["Ga", 0.1667, 0.1667, 0.1618], ["Ga", 0.3333, 0.5, 0.1618], ["Ga", 0.5, 0.8333, 0.1618], ["Ga", 0.5, 0.3333, 0.1618], ["Ga", 0.6667, 0.6667, 0.1618], ["Ga", 0.8333, 1.0, 0.1618], ["Ga", 0.6667, 0.1667, 0.1618], ["Ga", 0.8333, 0.5, 0.1618], ["Ga", 0.0, 0.8333, 0.1618], ["Ga", 1.0, 0.3333, 0.1618], ["N", 0.0, 0.5, 0.1751], ["N", 0.1667, 0.8333, 0.1751], ["N", 0.0, 0.0, 0.1751], ["N", 0.1667, 0.3333, 0.1751], ["N", 0.3333, 0.6667, 0.1751], ["N", 0.3333, 0.1667, 0.1751], ["N", 0.5, 0.5, 0.1751], ["N", 0.6667, 0.8333, 0.1751], ["N", 0.5, 0.0, 0.1751], ["N", 0.6667, 0.3333, 0.1751], ["N", 0.8333, 0.6667, 0.1751], ["N", 0.8333, 0.1667, 0.1751], ["Ga", 0.0, 0.5, 0.2158], ["Ga", 0.1667, 0.8333, 0.2158], ["Ga", 0.0, 0.0, 0.2158], ["Ga", 0.1667, 0.3333, 0.2158], ["Ga", 0.3333, 0.6667, 0.2158], ["Ga", 0.3333, 0.1667, 0.2158], ["Ga", 0.5, 0.5, 0.2158], ["Ga", 0.6667, 0.8333, 0.2158], ["Ga", 0.5, 0.0, 0.2158], ["Ga", 0.6667, 0.3333, 0.2158], ["Ga", 0.8333, 0.6667, 0.2158], ["Ga", 0.8333, 0.1667, 0.2158], ["N", 0.1667, 0.6667, 0.229], ["N", 0.3333, 1.0, 0.229], ["N", 0.1667, 0.1667, 0.229], ["N", 0.3333, 0.5, 0.229], ["N", 0.5, 0.8333, 0.229], ["N", 0.5, 0.3333, 0.229], ["N", 0.6667, 0.6667, 0.229], ["N", 0.8333, 1.0, 0.229], ["N", 0.6667, 0.1667, 0.229], ["N", 0.8333, 0.5, 0.229], ["N", 0.0, 0.8333, 0.229], ["N", 1.0, 0.3333, 0.229], ["H", 0.3333, 1.0, 0.2502], ["H", 0.1667, 0.1667, 0.2502], ["H", 0.3333, 0.5, 0.2502], ["H", 0.5, 0.8333, 0.2502], ["H", 0.6667, 0.6667, 0.2502], ["H", 0.6667, 0.1667, 0.2502], ["H", 0.8333, 0.5, 0.2502], ["H", 0.0, 0.8333, 0.2502], ["H", 1.0, 0.3333, 0.2502], ["O", 0.7286, 0.9445, 0.7717], ["Y", 0.7193, 0.2226, 0.8695], ["Y", 0.884, 0.054, 0.6433], ["O", 0.1043, 0.6928, 0.8611], ["Y", 0.157, 0.4677, 0.6471], ["O", 0.0172, 0.1501, 0.8074], ["O", 0.4487, 0.4888, 0.9092], ["O", 0.5548, 0.68, 0.7992], ["O", 0.2526, 0.3702, 0.6205], ["Zr", 0.5345, 0.6976, 0.8785], ["N", 0.9503, 0.3236, 0.8595], ["O", 0.2198, 0.1146, 0.862], ["Zr", 0.5805, 0.4589, 0.7005], ["N", 0.0871, 0.1799, 0.9149], ["N", 0.6599, 0.8502, 0.6268], ["Y", 0.6723, 0.7128, 0.7578], ["O", 0.546, 0.2393, 0.8481], ["N", 0.537, 0.2905, 0.6764], ["Y", 0.5712, 0.704, 0.943], ["O", 0.5938, 0.5514, 0.8565], ["N", 0.3389, 0.3856, 0.7147], ["N", 0.0011, 0.1706, 0.7264], ["N", 0.9518, 0.413, 0.7501], ["Y", 0.6075, 0.9205, 0.8099], ["Y", 0.9664, 0.0439, 0.7625], ["N", 0.5106, 0.5577, 0.6715], ["N", 0.6081, 0.4747, 0.7462], ["Y", 0.8892, 0.2863, 0.7113], ["Y", 0.262, 0.9261, 0.7722], ["Y", 0.3724, 0.3443, 0.7596], ["O", 0.4001, 0.3215, 0.8072], ["O", 0.6771, 0.829, 0.8468], ["Y", 0.9319, 0.3015, 0.8137], ["Zr", 0.7079, 0.6844, 0.8258], ["O", 0.5358, 0.2566, 0.9033], ["Y", 0.8644, 0.0473, 0.9358], ["O", 0.4721, 0.9551, 0.9597], ["Y", 0.5797, 0.2221, 0.8062], ["O", 0.1379, 0.5055, 0.9147], ["Y", 0.2316, 0.7702, 0.6981], ["O", 0.6971, 0.8903, 0.9642], ["Y", 0.8438, 0.6853, 0.8867], ["O", 0.3537, 0.6299, 0.9616], ["O", 0.6501, 0.1394, 0.715], ["Zr", 0.1583, 0.2163, 0.6996], ["Y", 0.0571, 0.1895, 0.8709], ["O", 0.9149, 0.2211, 0.9628], ["Y", 0.2006, 0.1282, 0.8159], ["O", 0.8064, 0.1916, 0.6241], ["Y", 0.6019, 0.19, 0.6382], ["Zr", 0.1435, 0.5421, 0.7641], ["O", 0.5505, 0.7567, 0.7271], ["Y", 0.4455, 0.8122, 0.6418], ["O", 0.8371, 0.8942, 0.676], ["O", 0.2268, 0.0806, 0.6894], ["O", 0.9806, 0.5428, 0.9639], ["O", 0.2856, 0.6461, 0.6174], ["Y", 0.94, 0.7125, 0.9486], ["O", 0.8946, 0.7459, 0.8439], ["O", 0.2097, 0.1005, 0.7688], ["O", 0.3571, 0.1571, 0.6222], ["Y", 0.339, 0.5049, 0.8171], ["Y", 0.242, 0.3874, 0.933], ["O", 0.4646, 0.7637, 0.9088], ["Y", 0.905, 0.5698, 0.6549], ["O", 0.353, 0.945, 0.7301], ["N", 0.0034, 0.6684, 0.6108], ["O", 0.2749, 0.4594, 0.7735], ["O", 0.0889, 0.6975, 0.7732], ["Y", 0.1828, 0.9703, 0.6468], ["N", 0.7336, 0.1383, 0.9109], ["Y", 0.827, 0.5195, 0.7633], ["O", 0.7144, 0.7596, 0.9056], ["Y", 0.2934, 0.77, 0.9366], ["O", 0.1848, 0.9157, 0.8176], ["N", 0.3994, 0.9634, 0.6707], ["N", 0.0598, 0.7799, 0.6764], ["N", 0.0165, 0.9866, 0.6236], ["Y", 0.4333, 0.3222, 0.8706], ["Y", 0.0292, 0.6903, 0.8187], ["Zr", 0.3927, 0.5941, 0.7044], ["O", 0.708, 0.1329, 0.8263], ["O", 0.9839, 0.96, 0.9602], ["Y", 0.184, 0.0416, 0.9359], ["O", 0.8093, 0.6746, 0.7913], ["Y", 0.7038, 0.7065, 0.6494], ["O", 0.964, 0.4355, 0.674], ["Zr", 0.4368, 0.1029, 0.6985], ["O", 0.2608, 0.6432, 0.7313], ["N", 0.657, 0.4125, 0.6223], ["Zr", 0.9204, 0.8079, 0.6996], ["Y", 0.8904, 0.3756, 0.9343], ["O", 0.3401, 0.9654, 0.909], ["O", 0.1258, 0.5207, 0.8109], ["N", 0.6809, 0.5915, 0.9672], ["Y", 0.5645, 0.959, 0.7424], ["O", 0.8239, 0.5296, 0.916], ["N", 0.1624, 0.8421, 0.9585], ["Y", 0.151, 0.5276, 0.8691], ["O", 0.3794, 0.6589, 0.8515], ["O", 0.0333, 0.847, 0.9053], ["Y", 0.4382, 0.3662, 0.6396], ["O", 0.0658, 0.2492, 0.6676], ["Zr", 0.556, 0.1098, 0.9298], ["Y", 0.5712, 0.401, 0.9384], ["O", 0.8955, 0.8354, 0.7414], ["N", 0.4842, 0.9962, 0.7848], ["O", 0.4845, 0.9933, 0.6175], ["N", 0.6599, 0.2771, 0.9574], ["O", 0.7922, 0.4016, 0.8013], ["N", 0.7786, 0.6144, 0.6878], ["Y", 0.2028, 0.912, 0.873], ["N", 0.3374, 0.2552, 0.9578], ["O", 0.2463, 0.3714, 0.8551], ["N", 0.2982, 0.6432, 0.6745]]}, "structure_after_r2scan": {"lattice_angstrom": [[9.567, 5.524, 0.0], [-9.567, 5.524, 0.0], [0.0, 0.0, 48.151]], "sites_fractional": [["Ga", 0.0023, 0.518, 0.5833], ["Ga", 0.1467, 0.8123, 0.5818], ["Ga", 0.0038, 0.9983, 0.5852], ["Ga", 0.1801, 0.3342, 0.5844], ["Ga", 0.3281, 0.6622, 0.5805], ["Ga", 0.3287, 0.1547, 0.5837], ["Ga", 0.5044, 0.5026, 0.5756], ["Ga", 0.6679, 0.8369, 0.5873], ["Ga", 0.4946, 0.9929, 0.5804], ["Ga", 0.6666, 0.3511, 0.5847], ["Ga", 0.8546, 0.6665, 0.5838], ["Ga", 0.8286, 0.173, 0.5856], ["N", 0.1686, 0.6649, 0.5662], ["N", 0.3221, 0.9874, 0.5697], ["N", 0.1688, 0.1658, 0.5699], ["N", 0.3367, 0.5008, 0.5679], ["N", 0.5014, 0.8277, 0.5692], ["N", 0.4923, 0.3283, 0.5691], ["N", 0.6776, 0.6699, 0.5721], ["N", 0.8341, 0.0059, 0.5719], ["N", 0.662, 0.1731, 0.571], ["N", 0.8311, 0.4962, 0.5672], ["N", 0.9983, 0.8371, 0.5673], ["N", 0.0067, 0.3413, 0.5741], ["Ga", 0.1666, 0.6668, 0.5273], ["Ga", 0.3307, 0.9976, 0.529], ["Ga", 0.1665, 0.1658, 0.5295], ["Ga", 0.3319, 0.4998, 0.5277], ["Ga", 0.5009, 0.8323, 0.5289], ["Ga", 0.499, 0.3304, 0.5283], ["Ga", 0.6715, 0.6705, 0.5294], ["Ga", 0.8339, 0.0011, 0.5307], ["Ga", 0.6671, 0.1687, 0.5298], ["Ga", 0.8329, 0.4995, 0.528], ["Ga", 1.0, 0.8345, 0.5281], ["Ga", 0.0009, 0.3349, 0.5307], ["N", 0.0, 0.5, 0.5155], ["N", 0.1667, 0.8333, 0.5155], ["N", 0.0, 0.0, 0.5155], ["N", 0.1667, 0.3333, 0.5155], ["N", 0.3333, 0.6667, 0.5155], ["N", 0.3333, 0.1667, 0.5155], ["N", 0.5, 0.5, 0.5155], ["N", 0.6667, 0.8333, 0.5155], ["N", 0.5, 0.0, 0.5155], ["N", 0.6667, 0.3333, 0.5155], ["N", 0.8333, 0.6667, 0.5155], ["N", 0.8333, 0.1667, 0.5155], ["Ga", 0.0, 0.5, 0.4748], ["Ga", 0.1667, 0.8333, 0.4748], ["Ga", 0.0, 0.0, 0.4748], ["Ga", 0.1667, 0.3333, 0.4748], ["Ga", 0.3333, 0.6667, 0.4748], ["Ga", 0.3333, 0.1667, 0.4748], ["Ga", 0.5, 0.5, 0.4748], ["Ga", 0.6667, 0.8333, 0.4748], ["Ga", 0.5, 0.0, 0.4748], ["Ga", 0.6667, 0.3333, 0.4748], ["Ga", 0.8333, 0.6667, 0.4748], ["Ga", 0.8333, 0.1667, 0.4748], ["N", 0.1667, 0.6667, 0.4615], ["N", 0.3333, 1.0, 0.4615], ["N", 0.1667, 0.1667, 0.4615], ["N", 0.3333, 0.5, 0.4615], ["N", 0.5, 0.8333, 0.4615], ["N", 0.5, 0.3333, 0.4615], ["N", 0.6667, 0.6667, 0.4615], ["N", 0.8333, 1.0, 0.4615], ["N", 0.6667, 0.1667, 0.4615], ["N", 0.8333, 0.5, 0.4615], ["N", 0.0, 0.8333, 0.4615], ["N", 1.0, 0.3333, 0.4615], ["Ga", 0.1667, 0.6667, 0.4209], ["Ga", 0.3333, 1.0, 0.4209], ["Ga", 0.1667, 0.1667, 0.4209], ["Ga", 0.3333, 0.5, 0.4209], ["Ga", 0.5, 0.8333, 0.4209], ["Ga", 0.5, 0.3333, 0.4209], ["Ga", 0.6667, 0.6667, 0.4209], ["Ga", 0.8333, 1.0, 0.4209], ["Ga", 0.6667, 0.1667, 0.4209], ["Ga", 0.8333, 0.5, 0.4209], ["Ga", 0.0, 0.8333, 0.4209], ["Ga", 1.0, 0.3333, 0.4209], ["N", 0.0, 0.5, 0.4076], ["N", 0.1667, 0.8333, 0.4076], ["N", 0.0, 0.0, 0.4076], ["N", 0.1667, 0.3333, 0.4076], ["N", 0.3333, 0.6667, 0.4076], ["N", 0.3333, 0.1667, 0.4076], ["N", 0.5, 0.5, 0.4076], ["N", 0.6667, 0.8333, 0.4076], ["N", 0.5, 0.0, 0.4076], ["N", 0.6667, 0.3333, 0.4076], ["N", 0.8333, 0.6667, 0.4076], ["N", 0.8333, 0.1667, 0.4076], ["Ga", 0.0, 0.5, 0.3669], ["Ga", 0.1667, 0.8333, 0.3669], ["Ga", 0.0, 0.0, 0.3669], ["Ga", 0.1667, 0.3333, 0.3669], ["Ga", 0.3333, 0.6667, 0.3669], ["Ga", 0.3333, 0.1667, 0.3669], ["Ga", 0.5, 0.5, 0.3669], ["Ga", 0.6667, 0.8333, 0.3669], ["Ga", 0.5, 0.0, 0.3669], ["Ga", 0.6667, 0.3333, 0.3669], ["Ga", 0.8333, 0.6667, 0.3669], ["Ga", 0.8333, 0.1667, 0.3669], ["N", 0.1667, 0.6667, 0.3537], ["N", 0.3333, 1.0, 0.3537], ["N", 0.1667, 0.1667, 0.3537], ["N", 0.3333, 0.5, 0.3537], ["N", 0.5, 0.8333, 0.3537], ["N", 0.5, 0.3333, 0.3537], ["N", 0.6667, 0.6667, 0.3537], ["N", 0.8333, 1.0, 0.3537], ["N", 0.6667, 0.1667, 0.3537], ["N", 0.8333, 0.5, 0.3537], ["N", 0.0, 0.8333, 0.3537], ["N", 1.0, 0.3333, 0.3537], ["H", 0.3333, 1.0, 0.3325], ["H", 0.1667, 0.1667, 0.3325], ["H", 0.3333, 0.5, 0.3325], ["H", 0.5, 0.8333, 0.3325], ["H", 0.6667, 0.6667, 0.3325], ["H", 0.6667, 0.1667, 0.3325], ["H", 0.8333, 0.5, 0.3325], ["H", 0.0, 0.8333, 0.3325], ["H", 1.0, 0.3333, 0.3325], ["Ga", 0.0001, 0.512, 0.0006], ["Ga", 0.1694, 0.8379, 0.9972], ["Ga", 0.9951, 0.9899, 0.9988], ["Ga", 0.1672, 0.3307, 0.0066], ["Ga", 0.3364, 0.6606, 0.0], ["Ga", 0.3367, 0.184, 0.9953], ["Ga", 0.5203, 0.5083, 0.9998], ["Ga", 0.6726, 0.8481, 0.002], ["Ga", 0.495, 0.9949, 0.9976], ["Ga", 0.6654, 0.3214, 0.9964], ["Ga", 0.8028, 0.651, 0.0026], ["Ga", 0.8446, 0.1757, 0.9993], ["N", 0.1739, 0.6717, 0.0127], ["N", 0.3346, 0.0102, 0.011], ["N", 0.1619, 0.16, 0.0129], ["N", 0.3408, 0.4957, 0.013], ["N", 0.497, 0.8325, 0.0132], ["N", 0.5065, 0.3353, 0.0125], ["N", 0.6604, 0.6795, 0.0175], ["N", 0.8427, 0.01, 0.0138], ["N", 0.6686, 0.159, 0.012], ["N", 0.8243, 0.4931, 0.0135], ["N", 0.9892, 0.82, 0.012], ["N", 0.0061, 0.3454, 0.0139], ["Ga", 0.168, 0.6682, 0.0533], ["Ga", 0.334, 0.0021, 0.0521], ["Ga", 0.1665, 0.1633, 0.054], ["Ga", 0.3365, 0.5014, 0.0543], ["Ga", 0.4997, 0.8339, 0.0536], ["Ga", 0.501, 0.3327, 0.053], ["Ga", 0.6659, 0.6683, 0.0561], ["Ga", 0.8351, 0.0016, 0.054], ["Ga", 0.6662, 0.1654, 0.0528], ["Ga", 0.831, 0.498, 0.0538], ["Ga", 0.9987, 0.831, 0.053], ["Ga", 0.999, 0.3347, 0.0546], ["N", 0.0, 0.5, 0.0672], ["N", 0.1667, 0.8333, 0.0672], ["N", 0.0, 0.0, 0.0672], ["N", 0.1667, 0.3333, 0.0672], ["N", 0.3333, 0.6667, 0.0672], ["N", 0.3333, 0.1667, 0.0672], ["N", 0.5, 0.5, 0.0672], ["N", 0.6667, 0.8333, 0.0672], ["N", 0.5, 0.0, 0.0672], ["N", 0.6667, 0.3333, 0.0672], ["N", 0.8333, 0.6667, 0.0672], ["N", 0.8333, 0.1667, 0.0672], ["Ga", 0.0, 0.5, 0.1079], ["Ga", 0.1667, 0.8333, 0.1079], ["Ga", 0.0, 0.0, 0.1079], ["Ga", 0.1667, 0.3333, 0.1079], ["Ga", 0.3333, 0.6667, 0.1079], ["Ga", 0.3333, 0.1667, 0.1079], ["Ga", 0.5, 0.5, 0.1079], ["Ga", 0.6667, 0.8333, 0.1079], ["Ga", 0.5, 0.0, 0.1079], ["Ga", 0.6667, 0.3333, 0.1079], ["Ga", 0.8333, 0.6667, 0.1079], ["Ga", 0.8333, 0.1667, 0.1079], ["N", 0.1667, 0.6667, 0.1212], ["N", 0.3333, 1.0, 0.1212], ["N", 0.1667, 0.1667, 0.1212], ["N", 0.3333, 0.5, 0.1212], ["N", 0.5, 0.8333, 0.1212], ["N", 0.5, 0.3333, 0.1212], ["N", 0.6667, 0.6667, 0.1212], ["N", 0.8333, 1.0, 0.1212], ["N", 0.6667, 0.1667, 0.1212], ["N", 0.8333, 0.5, 0.1212], ["N", 0.0, 0.8333, 0.1212], ["N", 1.0, 0.3333, 0.1212], ["Ga", 0.1667, 0.6667, 0.1618], ["Ga", 0.3333, 1.0, 0.1618], ["Ga", 0.1667, 0.1667, 0.1618], ["Ga", 0.3333, 0.5, 0.1618], ["Ga", 0.5, 0.8333, 0.1618], ["Ga", 0.5, 0.3333, 0.1618], ["Ga", 0.6667, 0.6667, 0.1618], ["Ga", 0.8333, 1.0, 0.1618], ["Ga", 0.6667, 0.1667, 0.1618], ["Ga", 0.8333, 0.5, 0.1618], ["Ga", 0.0, 0.8333, 0.1618], ["Ga", 1.0, 0.3333, 0.1618], ["N", 0.0, 0.5, 0.1751], ["N", 0.1667, 0.8333, 0.1751], ["N", 0.0, 0.0, 0.1751], ["N", 0.1667, 0.3333, 0.1751], ["N", 0.3333, 0.6667, 0.1751], ["N", 0.3333, 0.1667, 0.1751], ["N", 0.5, 0.5, 0.1751], ["N", 0.6667, 0.8333, 0.1751], ["N", 0.5, 0.0, 0.1751], ["N", 0.6667, 0.3333, 0.1751], ["N", 0.8333, 0.6667, 0.1751], ["N", 0.8333, 0.1667, 0.1751], ["Ga", 0.0, 0.5, 0.2158], ["Ga", 0.1667, 0.8333, 0.2158], ["Ga", 0.0, 0.0, 0.2158], ["Ga", 0.1667, 0.3333, 0.2158], ["Ga", 0.3333, 0.6667, 0.2158], ["Ga", 0.3333, 0.1667, 0.2158], ["Ga", 0.5, 0.5, 0.2158], ["Ga", 0.6667, 0.8333, 0.2158], ["Ga", 0.5, 0.0, 0.2158], ["Ga", 0.6667, 0.3333, 0.2158], ["Ga", 0.8333, 0.6667, 0.2158], ["Ga", 0.8333, 0.1667, 0.2158], ["N", 0.1667, 0.6667, 0.229], ["N", 0.3333, 1.0, 0.229], ["N", 0.1667, 0.1667, 0.229], ["N", 0.3333, 0.5, 0.229], ["N", 0.5, 0.8333, 0.229], ["N", 0.5, 0.3333, 0.229], ["N", 0.6667, 0.6667, 0.229], ["N", 0.8333, 1.0, 0.229], ["N", 0.6667, 0.1667, 0.229], ["N", 0.8333, 0.5, 0.229], ["N", 0.0, 0.8333, 0.229], ["N", 1.0, 0.3333, 0.229], ["H", 0.3333, 1.0, 0.2502], ["H", 0.1667, 0.1667, 0.2502], ["H", 0.3333, 0.5, 0.2502], ["H", 0.5, 0.8333, 0.2502], ["H", 0.6667, 0.6667, 0.2502], ["H", 0.6667, 0.1667, 0.2502], ["H", 0.8333, 0.5, 0.2502], ["H", 0.0, 0.8333, 0.2502], ["H", 1.0, 0.3333, 0.2502], ["O", 0.7232, 0.9109, 0.7722], ["Y", 0.7164, 0.1954, 0.8687], ["Y", 0.8787, 0.0318, 0.6432], ["O", 0.1001, 0.6715, 0.8603], ["Y", 0.1524, 0.4476, 0.6477], ["O", 0.0123, 0.1229, 0.8069], ["O", 0.4413, 0.4859, 0.9095], ["O", 0.549, 0.6483, 0.7995], ["O", 0.2523, 0.3558, 0.6206], ["Zr", 0.5205, 0.6727, 0.8793], ["N", 0.944, 0.2976, 0.8588], ["O", 0.2119, 0.0916, 0.8611], ["Zr", 0.5795, 0.4361, 0.701], ["N", 0.0837, 0.1686, 0.9144], ["N", 0.6588, 0.8306, 0.6267], ["Y", 0.6697, 0.6817, 0.7588], ["O", 0.5468, 0.218, 0.8478], ["N", 0.5377, 0.2681, 0.6769], ["Y", 0.5645, 0.7015, 0.943], ["O", 0.5958, 0.5293, 0.8588], ["N", 0.3294, 0.3614, 0.7151], ["N", 0.9916, 0.1339, 0.7266], ["N", 0.955, 0.3975, 0.7452], ["Y", 0.5968, 0.8841, 0.8101], ["Y", 0.9599, 0.0114, 0.7627], ["N", 0.5066, 0.5337, 0.6719], ["N", 0.6035, 0.4447, 0.746], ["Y", 0.8897, 0.2574, 0.7086], ["Y", 0.2563, 0.8972, 0.7714], ["Y", 0.3667, 0.3173, 0.7598], ["O", 0.3867, 0.2999, 0.8084], ["O", 0.6698, 0.8008, 0.8471], ["Y", 0.9256, 0.2711, 0.8131], ["Zr", 0.7011, 0.656, 0.8267], ["O", 0.5153, 0.2428, 0.9043], ["Y", 0.8616, 0.0443, 0.936], ["O", 0.4656, 0.9482, 0.9596], ["Y", 0.5763, 0.1848, 0.8059], ["O", 0.1259, 0.4899, 0.9142], ["Y", 0.2265, 0.7455, 0.6987], ["O", 0.6947, 0.887, 0.9641], ["Y", 0.8271, 0.6703, 0.8872], ["O", 0.3469, 0.625, 0.9618], ["O", 0.6474, 0.1063, 0.7141], ["Zr", 0.1518, 0.1895, 0.7001], ["Y", 0.056, 0.1702, 0.8704], ["O", 0.9145, 0.2197, 0.9627], ["Y", 0.1938, 0.1, 0.8149], ["O", 0.8047, 0.175, 0.6244], ["Y", 0.5993, 0.1751, 0.6379], ["Zr", 0.1403, 0.5173, 0.7632], ["O", 0.5561, 0.7282, 0.7266], ["Y", 0.4431, 0.7934, 0.6422], ["O", 0.8381, 0.873, 0.6755], ["O", 0.2274, 0.0627, 0.6883], ["O", 0.9793, 0.5395, 0.9635], ["O", 0.2802, 0.6321, 0.6176], ["Y", 0.9373, 0.7104, 0.9484], ["O", 0.891, 0.7272, 0.8445], ["O", 0.2096, 0.076, 0.7683], ["O", 0.3595, 0.1407, 0.6221], ["Y", 0.3287, 0.4789, 0.8168], ["Y", 0.2332, 0.3781, 0.9324], ["O", 0.4534, 0.7509, 0.908], ["Y", 0.9, 0.5512, 0.6543], ["O", 0.3516, 0.924, 0.7297], ["N", 0.0014, 0.6644, 0.6108], ["O", 0.2688, 0.433, 0.7731], ["O", 0.084, 0.6697, 0.7732], ["Y", 0.1795, 0.9478, 0.647], ["N", 0.7253, 0.1304, 0.912], ["Y", 0.8234, 0.4887, 0.7621], ["O", 0.7051, 0.7508, 0.9061], ["Y", 0.2853, 0.7615, 0.9365], ["O", 0.1765, 0.8902, 0.8162], ["N", 0.3921, 0.9376, 0.6704], ["N", 0.0561, 0.7588, 0.6767], ["N", 0.0222, 0.9801, 0.6234], ["Y", 0.4284, 0.2986, 0.8687], ["Y", 0.0214, 0.668, 0.8182], ["Zr", 0.3913, 0.5702, 0.7047], ["O", 0.7002, 0.098, 0.8265], ["O", 0.9815, 0.9576, 0.9603], ["Y", 0.1811, 0.0376, 0.9355], ["O", 0.8033, 0.6361, 0.7929], ["Y", 0.6973, 0.6834, 0.65], ["O", 0.9586, 0.4153, 0.6717], ["Zr", 0.4393, 0.0779, 0.6985], ["O", 0.272, 0.6338, 0.7331], ["N", 0.6565, 0.4037, 0.623], ["Zr", 0.916, 0.7848, 0.7], ["Y", 0.8831, 0.3704, 0.9341], ["O", 0.3291, 0.9506, 0.9086], ["O", 0.1173, 0.4896, 0.8103], ["N", 0.6724, 0.5864, 0.9676], ["Y", 0.5606, 0.9265, 0.742], ["O", 0.8117, 0.5202, 0.9171], ["N", 0.1592, 0.8399, 0.9586], ["Y", 0.1431, 0.5051, 0.8685], ["O", 0.3747, 0.639, 0.8504], ["O", 0.0221, 0.8299, 0.9057], ["Y", 0.4325, 0.3453, 0.6406], ["O", 0.0553, 0.2321, 0.6701], ["Zr", 0.5478, 0.104, 0.9299], ["Y", 0.5651, 0.3971, 0.9383], ["O", 0.8926, 0.8013, 0.7424], ["N", 0.478, 0.9644, 0.7844], ["O", 0.4851, 0.9759, 0.6177], ["N", 0.652, 0.2716, 0.9575], ["O", 0.785, 0.356, 0.7979], ["N", 0.775, 0.5914, 0.6879], ["Y", 0.1878, 0.8875, 0.8734], ["N", 0.3282, 0.2501, 0.9582], ["O", 0.2431, 0.3551, 0.8566], ["N", 0.2945, 0.6197, 0.6753]]}, "definitions": "The barrier for holes is the channel's valence edge less the insulator's, and that for electrons is the insulator's conduction edge less the channel's. By our own rule, the glass's valence edge passes over one filled level for every 20 anions, which in oxides usually puts it 0.2 to 0.7 eV under the highest, and with nitrogen can put it further. Its conduction edge passes over up to as many empty levels that are spread over fewer than ten atoms.", "run_times": ["r²SCAN and HSE06 on the channel's crystal (4 atoms): 11 s on 16 vCPUs (Intel Xeon).", "melt, quench and vibrations of the glass with PET-MAD, 6 runs (98 atoms): 1,436 to 1,898 s each on 4 vCPUs (AMD EPYC).", "r²SCAN relaxation of the glass in the DFT code, 6 runs (98 atoms): 156 to 462 s each on 16 vCPUs (AMD EPYC, Intel Xeon).", "levels of the glass in the DFT code, once with HSE06 and twice with dielectric-dependent PBE0, 6 runs (98 atoms): 207 to 1,014 s each on 16 vCPUs (AMD EPYC).", "melt and quench of the insulator on the channel with PET-MAD, 10 runs (283 atoms): 673 to 2,018 s each on 16 vCPUs (AMD EPYC, Intel Xeon).", "r²SCAN relaxation of the stack in the DFT code, 10 runs (373 atoms): 338 to 889 s each on 16 vCPUs (AMD EPYC, Intel Xeon)."]}